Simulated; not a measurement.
{"formula": "K3NaSn3Se8", "space_group": "P4/nbm", "property": "the gap in a hybrid whose share of exact exchange follows the crystal's screening", "method": {"name": "a dielectric-dependent hybrid, starting from the crystal as relaxed in r²SCAN+rVV10", "program": "dft", "run_in": "DD-r²SCANH with spin–orbit coupling", "in_general": "DD-r²SCANH is r²SCAN with a share 1/ε∞ of exact exchange at every range. Elements beyond Ni bring spin–orbit coupling, except beside some lanthanides. Zero-point motion, narrowing wide gaps by up to 1 eV, is omitted. Allowing for both, over 39 solids (Riemelmoser et al., 2026, Nat. Commun. 17, 8323) its mean error was 0.1 eV for gaps under 4.5 eV and 0.4 above. HSE06 rivals it only below 2 eV. The DFT code gives the permittivity and the levels, and our own scripts find the band edges among them.", "caveats": ["This hybrid has no fitted number, but its authors chose r²SCAN as its base by agreement with measured band gaps, and this crystal may have been among those compared."]}, "values": {"band_gap_by_DD-r²SCANH_in_eV": 2.85, "excess_of_the_least_direct_gap_over_the_band_gap_by_DD-r²SCANH_in_eV": 0, "electronic_permittivity_by_r²SCAN": 5.22}, "structure": {"origin_choice": 2, "cell": {"a": 8.1, "c": 13.712}, "sites": [["K", "2a", 0.25, 0.25, 0], ["K", "4g", 0.25, 0.25, 0.2743], ["Na", "2c", 0.75, 0.25, 0], ["Sn", "2d", 0.75, 0.25, 0.5], ["Sn", "4h", 0.75, 0.25, 0.2445], ["Se", "8m", 0.0671, 0.9329, 0.145], ["Se", "8m", 0.0837, 0.9163, 0.6232]], "relaxed_in": "r²SCAN+rVV10", "starting_structure": "a measured one from the Crystallography Open Database"}, "notes_on_the_results": {"notes": ["The DFT code calculated the crystal as relaxed in r²SCAN+rVV10, with no atom moved, in the dielectric-dependent hybrid DD-r²SCANH, which here is r²SCAN with 19.2% exact exchange at every range.", "That share is the inverse of the electronic permittivity, which by perturbation theory in r²SCAN is 5.22, the mean of the principal values 4.92, 4.92 and 5.82.", "Band gap in DD-r²SCANH, with spin–orbit coupling: 2.85 eV, direct, at Γ. Without the coupling the band gap is 2.95 eV. The change that the coupling makes was found on a coarser k-mesh."]}, "run_times": {"this_calculation": ["r²SCAN DFPT permittivity and Born charges with their ground state (30 atoms, 16 k-points, further k-points of its own for the field's response): 78 s on 16 vCPUs (Intel Xeon).", "r²SCAN-based global hybrid single point with band energies (30 atoms, 18 k-points, bands at 5 k-points): 4.3 min on 32 vCPUs (AMD EPYC).", "r²SCAN-based global hybrid single point with band energies (30 atoms, 4 k-points, bands at 4 k-points): 6.8 min on 16 vCPUs (Intel Xeon).", "r²SCAN+SOC single point with band energies (30 atoms, 8 k-points, with a search for the band edges over many further k-points): 52 s on 16 vCPUs (Intel Xeon).", "r²SCAN-based global hybrid+SOC single point with band energies (30 atoms, 4 k-points, bands at 1 k-point): 11 min on 32 vCPUs (AMD EPYC).", "Together these used 11 vCPU-hours."]}}